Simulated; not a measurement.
{"formula": "Cd2ZnSnF8", "space_group": "Cmmm", "property": "band gap", "method": {"name": "HSE06, without phonons or spin–orbit coupling, but for the values that name the coupling", "program": "dft", "known_error": "In our tests on 31 oxides and halides of Zn, Cd, Ga, In, Ge, Sn or Sb, HSE06's gap was nearly always narrower than the measured one, by 0.55 eV on average."}, "notes": ["HSE06's band edges were sought on its k-mesh, at points where the ground state's bands lie at or near their edges, and where its own levels pointed to a narrower gap. So a place that symmetry doesn't fix is usually taken from those bands, and is only rough.", "The change that spin–orbit coupling makes to the gap is from HSE06 made self-consistent with it.", "Coordinates of k are in the reciprocal axes of the conventional cell."], "structure": {"cell": {"a": 7.129, "b": 7.2, "c": 7.002}, "sites": [["Cd", "4k", 0, 0, 0.2358], ["Zn", "2b", 0.5, 0, 0], ["Sn", "2c", 0.5, 0, 0.5], ["F", "4i", 0, 0.2125, 0], ["F", "4j", 0, 0.1809, 0.5], ["F", "8o", 0.3107, 0, 0.2178]], "relaxed_in": "r²SCAN", "starting_structure": "a calculated one from the Alexandria database"}, "values": {"band_gap_eV": 3.85, "gap_type": "indirect", "valence_top_at": "near k = (0.07, 0.62, 0.5)", "conduction_bottom_at": "zone-boundary point k = (0.5, 0.5, 0)", "least_direct_gap_eV": 4.07, "least_direct_gap_at": "zone-boundary point k = (0.5, 0.5, 0)", "band_gap_with_spin_orbit_eV": 3.83, "least_direct_gap_with_spin_orbit_eV": 4.06}, "ground_state": {"method": "r²SCAN", "program": "dft", "energy_above_hull_meV_per_atom": 74, "band_gap_eV": 2.97, "band_gap_with_spin_orbit_eV": 2.95, "magnetic_order": "none"}, "notes_on_the_results": {"notes": ["The remaining notes are on the crystal's structure and ground state.", "The crystal's relaxation began in space group P2/m with 12 atoms in the primitive cell, and ended within 0.03 Å of the higher symmetry of space group Cmmm."]}, "run_times": {"this_property": ["HSE06 single point with band energies, 2 runs (12 atoms): 9 s (24 k-points, bands at 2 k-points) and 23 s (60 k-points, bands at 8 k-points) on 16 vCPUs (Intel Xeon).", "HSE06+SOC single point with band energies (12 atoms, 24 k-points, bands at 2 k-points): 82 s on 16 vCPUs (Intel Xeon).", "Together these used 30 vCPU-minutes."]}}